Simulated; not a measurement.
{"formula": "SrAg2F8", "space_group": "I422", "property": "Seebeck coefficient against doping and temperature", "of": {"carriers": "holes"}, "method": {"name": "Boltzmann equation at a constant relaxation time, on HSE06's bands with spin–orbit coupling, as our own script fitted them to its levels and r²SCAN's", "program": "The DFT code and BoltzTraP2 26.3.1", "known_error": "In our only tests with gaps over 1 eV in r²SCAN, on three oxides and TiCoSb, whose gaps reach 2.2 eV, it fell short of all 14 measured coefficients, typically by a third."}, "notes": ["BoltzTraP2 interpolated the bands from 77 k-points that symmetry leaves distinct, and misses further points near the edges by about 1 meV.", "Each mass is that of one parabolic band with as many holes and the same conductivity or Seebeck coefficient.", "The values without an axis are for grains of all orientations side by side.", "While one sign of carrier conducts, the coefficient depends on how the relaxation time changes with energy, and not on its length. The second set of values has scattering in proportion to the density of states, which in doped crystals missed measurements by more, nearly always falling short, and sometimes had the wrong sign.", "Doping only moves the Fermi level in the static crystal's bands, which is crude at 10²¹ per cm³. Phonon drag and polarons are left out, and whether the crystal can be so doped or so heated isn't calculated.", "The remaining notes are on the crystal's structure and ground state.", "In our tests on oxides and fluorides of Cu or Ag that is beyond divalent, the gap in r²SCAN was typically 45 to 65% narrower than HSE06's, which may itself be too wide."], "caution": "Some of these results are doubtful; see the notes after them.", "structure": {"cell": {"a": 5.582, "c": 11.26}, "sites": [["Ag", "4d", 0, 0.5, 0.25], ["Sr", "2a", 0, 0, 0], ["F", "16k", 0.1703, 0.3194, 0.8684]], "relaxed_in": "r²SCAN", "starting_structure": "a calculated one, made by putting other elements into a structure from the Materials Project or the Crystallography Open Database and relaxing it with the learned potential PET-OMat"}, "values": {"net_doping_per_cm3": [1e+18, 1e+19, 1e+20, 1e+21], "seebeck_coefficient_microvolt_per_K": {"300 K": [669, 471, 278, 117], "600 K": [778, 580, 383, 199], "900 K": [830, 632, 434, 241]}, "seebeck_coefficient_with_scattering_by_density_of_states_microvolt_per_K": {"300 K": [597, 400, 208, 52], "600 K": [700, 502, 306, 125], "900 K": [763, 565, 368, 179]}, "seebeck_coefficient_by_axis_microvolt_per_K": {"a": {"300 K": [673, 475, 282, 119], "600 K": [781, 583, 386, 201], "900 K": [831, 633, 435, 241]}, "c": {"300 K": [627, 429, 234, 69], "600 K": [740, 542, 346, 172], "900 K": [809, 611, 413, 226]}}, "conductivity_over_relaxation_time_1e18_per_ohm_m_s": {"300 K": [0.0075, 0.074, 0.73, 6.0], "600 K": [0.0054, 0.054, 0.53, 4.8], "900 K": [0.0041, 0.041, 0.41, 3.9]}, "conductivity_over_relaxation_time_by_axis_1e18_per_ohm_m_s": {"a": {"300 K": [0.01, 0.1, 1.0, 8.6], "600 K": [0.0076, 0.076, 0.75, 6.8], "900 K": [0.0059, 0.059, 0.58, 5.5]}, "c": {"300 K": [0.002, 0.02, 0.18, 1.0], "600 K": [0.001, 0.01, 0.097, 0.76], "900 K": [0.00067, 0.0067, 0.066, 0.58]}}, "fermi_level_below_the_valence_band_top_eV": {"300 K": [-0.14, -0.08, -0.01, 0.07], "600 K": [-0.34, -0.22, -0.1, 0.03], "900 K": [-0.58, -0.4, -0.22, -0.03]}, "conductivity_mass_in_electron_masses": {"300 K": [3.8, 3.8, 3.9, 4.7], "600 K": [5.2, 5.2, 5.3, 5.9], "900 K": [6.8, 6.8, 6.9, 7.3]}, "seebeck_mass_in_electron_masses": {"300 K": [3.9, 3.9, 4.0, 4.3], "600 K": [4.5, 4.5, 4.6, 4.8], "900 K": [4.5, 4.5, 4.5, 4.5]}, "highest_power_factor_over_relaxation_time_1e10_W_per_m_K2_s": {"300 K": 8.3, "600 K": 19, "900 K": 22}, "doping_at_that_power_factor_per_cm3": {"300 K": 7e+20, "600 K": 1e+21, "900 K": 1e+21}, "seebeck_coefficient_at_that_power_factor_microvolt_per_K": {"300 K": 138, "600 K": 199, "900 K": 241}, "gap_of_these_bands_eV": 3.6}, "ground_state": {"method": "r²SCAN", "program": "dft", "energy_above_hull_meV_per_atom": 0, "magnetic_order": "none"}, "notes_on_the_results": {"notes": ["The bands are r²SCAN's, corrected by a fit to HSE06's own levels at 36 k-points. Near the edges the fit misses a point that is left out of it by about 6 meV, on average.", "The bands have a gap of 3.60 eV, against a gap of 1.96 eV in r²SCAN with spin–orbit coupling.", "Within 0.3 eV of their top, the valence bands have maxima at the zone-boundary point k = (0, 0, 1) (one valley), at the zone-boundary point k = (0.5, 0.5, 0) (2 valleys, 0.16 eV lower), at Γ (one valley, 0.18 eV lower) and at the zone-boundary point k = (0.5, 0.5, 0.5) (2 valleys, in one spin–orbit branch, 0.28 eV lower). Here k is in the reciprocal axes of the conventional cell. Valleys with a barrier of under 15 meV between them count as one. Where the coupling parts the spins, a valley that is named for a point may lie beside it.", "The highest power factor is sought among the dopings of 10¹⁷ to 10²¹ per cm³ that give the coefficient the carriers' own sign, and leave the Fermi level within 0.5 eV of the gap. At 600 and 900 K it is still rising at one of those limits."]}, "run_times": {"this_property": ["r²SCAN+SOC single point with band energies, 3 runs (11 atoms, 75 k-points): from 7 s (bands at 11 k-points) to 27 s (bands at 80 k-points) on 16 vCPUs (AMD EPYC), summing to 48 s.", "r²SCAN+SOC single point with band energies (11 atoms, 75 k-points, bands at 6 k-points): 22 s on 4 vCPUs (AMD EPYC).", "Gaussian-process model of a hybrid's correction to the bands, 3 runs: 1 to 2 s each on 4 vCPUs (Intel Xeon), summing to 4 s.", "HSE06+SOC single point with band energies, 2 runs (11 atoms, 3×3×3 k-mesh, light settings): 77 s (bands at 12 k-points) and 91 s (bands at 18 k-points) on 16 vCPUs (AMD EPYC).", "BoltzTraP2, band interpolation and Boltzmann transport (11 atoms, 24 bands, 77 irreducible k-points): 9 s on 4 vCPUs (Intel Xeon).", "BoltzTraP2, band interpolation and search for valleys (11 atoms, 24 bands, 77 irreducible k-points): 2 s on 4 vCPUs (Intel Xeon).", "Together these used 60 vCPU-minutes."]}}